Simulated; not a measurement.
{"formula": "NbSe3", "space_group": "Cmcm", "property": "orbital make-up of the electronic states", "method": {"name": "r²SCAN+rVV10, with Löwdin's projections of the states", "program": "our DFT code", "known_error": "In our tests on 61 crystals, our DFT code and VASP agreed within 0.05 eV on a centre and 1 point on a share nine times in ten, but another choice of orbitals often changes a share by 10 to 60% of itself, and typically moves a centre by 0.1 eV, or by 0.3 for an early metal's d and 0.7 for a metal's p."}, "notes": ["Our DFT code projects the states on free atoms' orbitals, made orthogonal by Löwdin's method, and our own script averages over energy, so counts and shares are approximate.", "A shell's centre is the mean energy of the middle 80% of its filled states, over all its element's atoms, and its marks are the means around their 10% and 90% points. Its count includes its share of the bonds, so a formally empty shell has one too.", "Energies are from the Fermi level, and states are counted down to −17 eV. A shell may have gaps between its marks, so its centre is a mean and needn't be a level. Weight in a distant band can pull a mark far out, and the centre too.", "Densities of states are of both spins, and are converged to about 5%, except beside narrow peaks and in dips. Those at the Fermi level are averaged over about 0.1 eV, so beside a steep edge they take in its tail.", "The rest of the states lies in shells that aren't named, such as most elements' outer s, or in no orbital, as between the atoms. Most metals' empty p shells aren't projected on, so their neighbours' counts and shares take in part of that weight.", "These states are calculated without spin–orbit coupling, which would split Se 4p."], "structure": {"cell": {"a": 5.287, "b": 18.77, "c": 3.48}, "sites": [["Nb", "4c", 0, 0.1679, 0.25], ["Se", "4c", 0, 0.7257, 0.25], ["Se", "8g", 0.2415, 0.9136, 0.25]], "relaxed_in": "r²SCAN+rVV10", "starting_structure": "a calculated one from the Alexandria database"}, "values": {"filled_shells": {"Nb 4d": {"electrons_per_atom": 4.0, "centre_eV": null, "lower_mark_eV": null, "upper_mark_eV": -1.3}, "Se 4p": {"electrons_per_atom": 4.2, "centre_eV": -3.96, "lower_mark_eV": -6.5, "upper_mark_eV": -1.7}}, "states_at_the_fermi_level_per_eV_per_atom": 0.28, "mean_states_per_eV_per_atom_in_ranges_from_the_fermi_level": {"−1.5 to 0 eV": 0.22, "−0.3 to 0 eV": 0.25, "0 to 0.3 eV": 0.33, "0 to 1.5 eV": 0.66}, "shares_at_the_fermi_level_percent": {"Nb 4d": 47, "Se 4p": 47, "the rest": 7}, "states_at_the_fermi_level_per_eV_per_atom_of_its_element": {"Nb 4d": 0.52, "Se 4p": 0.17}}, "ground_state": {"method": "r²SCAN+rVV10", "program": "our DFT code", "energy_above_hull_meV_per_atom": 33, "magnetic_order": "none"}, "notes_on_the_results": {"notes": ["Part of Nb 4d lies far down, among the s bands, which pull its lower mark down to −9.6 eV, and can pull its centre too, which comes out at −3.77 eV, so neither is given as a value.", "Within 1.5 eV of the Fermi level the density of states, per eV and atom and averaged over about 0.1 eV, is highest (0.98) at +1.45 eV. Within 1.5 eV of the Fermi level it is lowest (0.19) at −1.05 eV.", "The remaining notes are on the crystal's structure and ground state.", "The crystal lies 33 meV per atom above another structure of this formula, a measured one (COD 1009037) in space group P2_1/m."]}, "run_times": {"this_property": ["Our DFT code, r²SCAN+rVV10 single point with density of states (8 atoms, 490 k-points, 3,211-point k-mesh for the density of states): 34 s on 16 vCPUs (AMD EPYC)."]}}